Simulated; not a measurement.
{"formula": "Li2BeH4", "space_group": "P2_1/c", "property": "lattice thermal conductivity", "of": {"temperature_K": 600}, "method": {"name": "the phonons' Boltzmann equation with three-phonon, four-phonon and isotope scattering, and wave-like tunnelling between branches, on forces from r²SCAN", "program": "The DFT code, phono3py 4.13 and FourPhonon 1.3, with our own scripts for the force constants", "known_error": "In our tests near 300 K, some in PBEsol, crystals that were too anharmonic for this method or had imaginary modes came out at 0.3 to 4 times the measured value."}, "notes": ["An element's sites are numbered in the order in which the structure lists them.", "Wavevectors q are in the reciprocal axes of the conventional cell.", "The remaining notes are on the crystal's structure and ground state.", "The gap in r²SCAN is typically 20 to 30% too narrow, by our tests."], "caution": "Some of these results are doubtful; see the notes after them.", "structure": {"cell": {"a": 6.959, "b": 8.258, "c": 8.187, "beta": 92.92}, "sites": [["Li", "4e", 0.0807, 0.073, 0.2943], ["Li", "4e", 0.1822, 0.0749, 0.9414], ["Li", "4e", 0.3422, 0.0902, 0.5906], ["Li", "4e", 0.379, 0.7151, 0.5888], ["Be", "4e", 0.0158, 0.7068, 0.9349], ["Be", "4e", 0.4663, 0.0696, 0.2001], ["H", "4e", 0.0395, 0.1302, 0.7165], ["H", "4e", 0.0517, 0.6248, 0.4093], ["H", "4e", 0.1509, 0.2032, 0.4703], ["H", "4e", 0.1678, 0.6277, 0.027], ["H", "4e", 0.2824, 0.4954, 0.6504], ["H", "4e", 0.4014, 0.0585, 0.8259], ["H", "4e", 0.4733, 0.0921, 0.374], ["H", "4e", 0.4868, 0.717, 0.3781]], "relaxed_in": "r²SCAN", "starting_structure": "a measured one, of the deuterated compound, from the Crystallography Open Database"}, "values": {"conductivity_W_per_m_K": null}, "ground_state": {"method": "r²SCAN", "program": "dft", "energy_above_hull_meV_per_atom": 0, "magnetic_order": "none"}, "notes_on_the_results": {"notes": ["The conductivity isn't settled, since in displacements as large as thermal motion's at 600 K the cubic forces are 31.1% of the harmonic ones, and we trust force constants of the lattice at rest only up to 30%. The fitted force constants give no imaginary phonon.", "Its phonons' widths are on average 33.9% of their frequencies, counting none as over 100%, where we trust this perturbation theory only up to 8%. Without four-phonon scattering, whose calculated rates are unsure once they are so high, the mean width would be 16.5%. The solution itself came to 1.37 W/(m K), as a mean over directions. That and the figures below may be far off, and count as no values. In our tests, crystals that were too anharmonic mostly came out at 0.4 to 0.9 times their measured conductivities, but CuI at 4 times. The force constants were fitted to the forces in 70 randomly displaced supercells, with Born charges found by perturbation theory with r²SCAN.", "By direction, the solution came to 1.27 W/(m K) along a, 1.43 along b and 1.39 along c, and its principal values are 1.21, 1.43 and 1.46. The lowest lies 28° from a.", "The heat capacity is 3.63 MJ/(m³ K). In displacements as large as classical thermal motion's, the cubic forces are 31% of the harmonic ones. The strongest bonds set that figure, which says little of a loosely held atom. Over all the modes, most of which carry little heat, the phonons' widths are on average 33.9% of their frequencies, and would be 16.5% without four-phonon scattering. Four-phonon collisions make 53% of the scattering of those that carry the heat.", "Half of the heat is carried by phonons below 122 cm⁻¹, and nine tenths below 434, in a spectrum that reaches 1812 and whose widest gap runs from 1154 to 1632. Half is carried by free paths of over 0.24 nm, in modes that hold 1.5% of the heat capacity. Half is carried by phonons that are faster than 2.5 km/s, and half by those that live longer than 0.10 ps. These medians follow whichever modes still carry the heat, so more scattering can raise them.", "By frequency, in steps of 100 cm⁻¹ from zero, the shares of the heat are 46, 22, 12, 8, 4, 2 and 1%, with 4% above 700. By branch, counted from the lowest at each wavevector, the first 6 carry 15, 22, 2, 9, 2 and 2%, and the other 162 together 49%.", "These are the 8 modes with the largest shares of the heat on this mesh of 45 wavevectors, each with its number of equivalent wavevectors, its frequency, speed and lifetime, and their joint share: branch 4 at q = (1/5, 0, 0), ×2, 82 cm⁻¹, 8.0 km/s, 0.25 ps, 7.1%; branch 2 at q = (1/5, 1/3, 0), ×4, 83 cm⁻¹, 4.5 km/s, 0.28 ps, 6.8%; branch 2 at q = (0, 1/3, 0), ×2, 73 cm⁻¹, 4.9 km/s, 0.31 ps, 5.7%; branch 1 at q = (0, 0, 1/3), ×2, 61 cm⁻¹, 4.2 km/s, 0.31 ps, 4.3%; branch 2 at q = (0, 0, 1/3), ×2, 70 cm⁻¹, 4.3 km/s, 0.29 ps, 4.1%; branch 1 at q = (1/5, 0, −1/3), ×2, 78 cm⁻¹, 3.7 km/s, 0.39 ps, 3.3%; branch 2 at q = (1/5, 0, 0), ×2, 46 cm⁻¹, 4.8 km/s, 0.26 ps, 2.6%; branch 9 at q = (1/5, 1/3, 0), ×4, 137 cm⁻¹, 4.3 km/s, 0.11 ps, 2.4%. The modes nearest Γ also stand for the longer waves that the mesh misses, so their shares, and those of the lowest frequencies, depend on the mesh. The four-phonon rates are sampled at random, so the lifetime and share of a mode that is scattered mostly that way can be far off.", "It would be 15% higher without four-phonon scattering, the same with one isotope of each element, and the same by relaxation times. Tunnelling between modes gives 92% of it, or 1.3 W/(m K), which is left out of the shares of the heat above. In grains of 100 nm, whose walls scatter every phonon, it is 1.37 W/(m K), or 100% as much. That includes 1.3 W/(m K) of tunnelling, which was calculated again with the walls' scattering added to the modes' widths. Of the heat in those grains, tunnelling aside, half is carried below 123 cm⁻¹ and nine tenths below 435, and the lowest three branches carry 38%. With tunnelling, the conductivity within such a grain is 1.27 W/(m K) along a, 1.43 along b and 1.39 along c. Tunnelling isn't calculated again for the mean values without four-phonon scattering and with one isotope of each element, but is held at 1.3 W/(m K).", "By the fitted force constants, the lowest optical mode at Γ is 84 cm⁻¹, with 81% of its kinetic energy on Li (65% on Li1) and 14% on H; and the lowest mode of the waves that double the cell, at q = (1/2, 0, 0), is 63 cm⁻¹, with 73% of its kinetic energy on Li (53% on Li1), 14% on H and 13% on Be. A mode can be low because its atoms are heavy, so these shares needn't show which atom is held most loosely.", "At 600 K its phonons are strongly damped. Heat then also shifts their frequencies, which is left out, and can change the value by a third or more. The widths and the four-phonon share may be too high, and the conductivity too low, since the crystal has stiff bonds, with phonons up to 1812 cm⁻¹, and where such bonds swing, as in a molecular ion, this method can overstate four-phonon scattering. Hydrogen's zero-point motion is large, and its effect on the force constants is left out. In our test, r²SCAN gave LiH 1.5 times its measured conductivity, and NaH 3 times a pressed pellet's.", "A separate calculation of its harmonic spectrum, by frozen waves, found no imaginary mode at its own wavevectors.", "The remaining notes are on the crystal's structure and ground state.", "Learned potentials relaxed some other structures of this formula and put them higher, and DFT didn't calculate them, so one may still be lower."]}, "run_times": {"this_property": ["Drawing of randomly displaced supercells: 12 s on 4 vCPUs (AMD EPYC).", "r²SCAN single point, 74 runs: from 8 s (168 atoms, 4 k-points) to 28 s (280 atoms, 2×2×2 k-mesh) on 16 vCPUs (AMD EPYC), summing to 17 min.", "r²SCAN DFPT permittivity and Born charges with their ground state (56 atoms, 24 k-points, further k-points of its own for the field's response): 18 s on 16 vCPUs (AMD EPYC).", "phono3py and FourPhonon, phonon Boltzmann transport with three-phonon scattering and randomly sampled four-phonon processes, after a fit of force constants to given forces (56 atoms, 45 three-phonon q-points): 16 min on 32 vCPUs (AMD EPYC).", "Together these used 13 vCPU-hours."]}}